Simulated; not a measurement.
{"series": "A metal's adatom takes a ligand from the terrace and desorbs (the metal and its face: Cu on Cu(100); the element that it takes: Cl; the atoms of that element that it already has: 1; its other ligands, which are O atoms: 0)", "what_changes": "the atoms of that element on the cell's terrace", "about": "These values are gathered from the members' own records, and the series may have further members that aren't given here. A pair of members is compared in the methods that have both. The methods disagree on it if two put it in opposite orders, each by more than any stated margin, and it's otherwise too close to tell if one is within that margin. Signs are counted likewise. A percentage is null where the mean size is within the margin. Agreement between methods doesn't show that they're right.", "quantities": [{"quantity": "the barrier to the ligand's uptake, from the lowest earlier minimum, in eV", "methods_and_checks": ["Plane-wave PAW DFT on slabs in the DFT code, with no zero-point terms. A learned potential proposed the structures, r²SCAN+rVV10 converged them, and any other method is a single point on those. This sort of step hasn't been checked against measurements. In a related check of 14 measured bonds of H, O, Cl and I atoms to metals, r²SCAN+rVV10 overbound by a mean 12% (28% in the four with a halogen), where RPBE erred by 5%. RPBE has no dispersion term, so can put a state that dispersion binds, as it does a large adsorbed molecule, far too high. The methods' agreement is therefore also counted without it. Each member's path starts from just one arrangement. So a difference of several tenths of an eV, or as much as a barrier itself, may only reflect the side from which the ligand comes, or a missed path."], "members": [{"member": "1", "note": "Its own record lists a doubt. The barrier counts from before a move of 2.7 Å to the path's start, whose own saddle wasn't located. ", "r²SCAN+rVV10": 0.18, "rev-vdW-DF2": 0.16, "RPBE": 0.15}, {"member": "4", "note": "Its own record lists a doubt. The barrier's saddle is that of the approach across the terrace, with the new bond's atoms still 4.2 Å apart. The new bond forms over another saddle than the barrier's, which r²SCAN+rVV10 puts at +0.19 eV from the surface before the step.", "r²SCAN+rVV10": 0.36, "rev-vdW-DF2": 0.31, "RPBE": 0.29}, {"member": "6", "note": "Its own record lists a doubt.", "r²SCAN+rVV10": 0.08, "rev-vdW-DF2": 0.05, "RPBE": 0.0}], "agreement": {"margin": 0.03, "all methods but RPBE": {"on_each_member's_sign": {"agree": 3, "disagree": 0}, "on_each_pair's_order": {"agree": 3, "disagree": 0}}, "all methods": {"on_each_member's_sign": {"agree": 2, "disagree": 0, "too_close_to_tell": 1}, "on_each_pair's_order": {"agree": 3, "disagree": 0}}, "rev-vdW-DF2 against r²SCAN+rVV10": {"on_each_member's_sign": {"agree": 3, "disagree": 0}, "on_each_pair's_order": {"agree": 3, "disagree": 0}, "mean_difference": -0.0333, "mean_absolute_difference_as_percent_of_the_mean_size": 16.1, "mean_absolute_difference_in_changes_between_members_as_percent_of_their_mean_size": 10.7}, "RPBE against r²SCAN+rVV10": {"on_each_member's_sign": {"agree": 2, "disagree": 0, "too_close_to_tell": 1}, "on_each_pair's_order": {"agree": 3, "disagree": 0}, "mean_difference": -0.06, "mean_absolute_difference_as_percent_of_the_mean_size": 29.0, "mean_absolute_difference_in_changes_between_members_as_percent_of_their_mean_size": 17.9}}}, {"quantity": "the reaction energy of the ligand's uptake, to the lowest adsorbed product found, in eV", "methods_and_checks": ["Plane-wave PAW DFT on slabs in the DFT code, with no zero-point terms. A learned potential proposed the structures, r²SCAN+rVV10 converged them, and any other method is a single point on those. This sort of step hasn't been checked against measurements. In a related check of 14 measured bonds of H, O, Cl and I atoms to metals, r²SCAN+rVV10 overbound by a mean 12% (28% in the four with a halogen), where RPBE erred by 5%. RPBE has no dispersion term, so can put a state that dispersion binds, as it does a large adsorbed molecule, far too high. The methods' agreement is therefore also counted without it."], "members": [{"member": "1", "note": "Its own record lists a doubt.", "r²SCAN+rVV10": 0.05, "rev-vdW-DF2": -0.02, "RPBE": -0.14}, {"member": "4", "note": "Its own record lists a doubt.", "r²SCAN+rVV10": 0.01, "rev-vdW-DF2": -0.05, "RPBE": -0.14}, {"member": "6", "note": "Its own record lists a doubt.", "r²SCAN+rVV10": -0.26, "rev-vdW-DF2": -0.31, "RPBE": -0.43}], "agreement": {"margin": 0.03, "all methods but RPBE": {"on_each_member's_sign": {"agree": 1, "disagree": 0, "too_close_to_tell": 2}, "on_each_pair's_order": {"agree": 2, "disagree": 0, "too_close_to_tell": 1}}, "all methods": {"on_each_member's_sign": {"agree": 1, "disagree": 1, "too_close_to_tell": 1}, "on_each_pair's_order": {"agree": 2, "disagree": 0, "too_close_to_tell": 1}}, "rev-vdW-DF2 against r²SCAN+rVV10": {"on_each_member's_sign": {"agree": 1, "disagree": 0, "too_close_to_tell": 2}, "on_each_pair's_order": {"agree": 2, "disagree": 0, "too_close_to_tell": 1}, "mean_difference": -0.06, "mean_absolute_difference_as_percent_of_the_mean_size": 56.2, "mean_absolute_difference_in_changes_between_members_as_percent_of_their_mean_size": 6.5}, "RPBE against r²SCAN+rVV10": {"on_each_member's_sign": {"agree": 1, "disagree": 1, "too_close_to_tell": 1}, "on_each_pair's_order": {"agree": 2, "disagree": 0, "too_close_to_tell": 1}, "mean_difference": -0.17, "mean_absolute_difference_as_percent_of_the_mean_size": 159.4, "mean_absolute_difference_in_changes_between_members_as_percent_of_their_mean_size": 12.9}}}, {"quantity": "the desorption energy of the lowest adsorbed product found, in eV", "methods_and_checks": ["Plane-wave PAW DFT on slabs in the DFT code, with no zero-point terms. A learned potential proposed the structures, r²SCAN+rVV10 converged them, and any other method is a single point on those. This sort of step hasn't been checked against measurements. In a related check of 14 measured bonds of H, O, Cl and I atoms to metals, r²SCAN+rVV10 overbound by a mean 12% (28% in the four with a halogen), where RPBE erred by 5%. RPBE has no dispersion term, so can put a state that dispersion binds, as it does a large adsorbed molecule, far too high. The methods' agreement is therefore also counted without it."], "members": [{"member": "1", "note": "Its own record lists a doubt.", "r²SCAN+rVV10": 3.79, "rev-vdW-DF2": 3.25, "RPBE": 2.21}, {"member": "4", "note": "Its own record lists a doubt.", "r²SCAN+rVV10": 3.81, "rev-vdW-DF2": 3.3, "RPBE": 2.1}, {"member": "6", "note": "Its own record lists a doubt.", "r²SCAN+rVV10": 3.66, "rev-vdW-DF2": 3.16, "RPBE": 1.76}], "agreement": {"margin": 0.03, "all methods but RPBE": {"on_each_member's_sign": {"agree": 3, "disagree": 0}, "on_each_pair's_order": {"agree": 2, "disagree": 0, "too_close_to_tell": 1}}, "all methods": {"on_each_member's_sign": {"agree": 3, "disagree": 0}, "on_each_pair's_order": {"agree": 2, "disagree": 1}}, "rev-vdW-DF2 against r²SCAN+rVV10": {"on_each_member's_sign": {"agree": 3, "disagree": 0}, "on_each_pair's_order": {"agree": 2, "disagree": 0, "too_close_to_tell": 1}, "mean_difference": -0.517, "mean_absolute_difference_as_percent_of_the_mean_size": 13.8, "mean_absolute_difference_in_changes_between_members_as_percent_of_their_mean_size": 26.7}, "RPBE against r²SCAN+rVV10": {"on_each_member's_sign": {"agree": 3, "disagree": 0}, "on_each_pair's_order": {"agree": 2, "disagree": 0, "too_close_to_tell": 1}, "mean_difference": -1.73, "mean_absolute_difference_as_percent_of_the_mean_size": 46.1, "mean_absolute_difference_in_changes_between_members_as_percent_of_their_mean_size": 213.3}}}, {"quantity": "the reaction energy, to the product in the gas, in eV", "methods_and_checks": ["Plane-wave PAW DFT on slabs in the DFT code, with no zero-point terms. A learned potential proposed the structures, r²SCAN+rVV10 converged them, and any other method is a single point on those. This sort of step hasn't been checked against measurements. In a related check of 14 measured bonds of H, O, Cl and I atoms to metals, r²SCAN+rVV10 overbound by a mean 12% (28% in the four with a halogen), where RPBE erred by 5%. RPBE has no dispersion term, so can put a state that dispersion binds, as it does a large adsorbed molecule, far too high. The methods' agreement is therefore also counted without it."], "members": [{"member": "1", "note": "Its own record lists a doubt.", "r²SCAN+rVV10": 3.84, "rev-vdW-DF2": 3.22, "RPBE": 2.06}, {"member": "4", "note": "Its own record lists a doubt.", "r²SCAN+rVV10": 3.82, "rev-vdW-DF2": 3.25, "RPBE": 1.96}, {"member": "6", "note": "Its own record lists a doubt.", "r²SCAN+rVV10": 3.4, "rev-vdW-DF2": 2.85, "RPBE": 1.33}], "agreement": {"margin": 0.03, "all methods but RPBE": {"on_each_member's_sign": {"agree": 3, "disagree": 0}, "on_each_pair's_order": {"agree": 2, "disagree": 0, "too_close_to_tell": 1}}, "all methods": {"on_each_member's_sign": {"agree": 3, "disagree": 0}, "on_each_pair's_order": {"agree": 2, "disagree": 0, "too_close_to_tell": 1}}, "rev-vdW-DF2 against r²SCAN+rVV10": {"on_each_member's_sign": {"agree": 3, "disagree": 0}, "on_each_pair's_order": {"agree": 2, "disagree": 0, "too_close_to_tell": 1}, "mean_difference": -0.58, "mean_absolute_difference_as_percent_of_the_mean_size": 15.7, "mean_absolute_difference_in_changes_between_members_as_percent_of_their_mean_size": 15.9}, "RPBE against r²SCAN+rVV10": {"on_each_member's_sign": {"agree": 3, "disagree": 0}, "on_each_pair's_order": {"agree": 2, "disagree": 0, "too_close_to_tell": 1}, "mean_difference": -1.9, "mean_absolute_difference_as_percent_of_the_mean_size": 51.6, "mean_absolute_difference_in_changes_between_members_as_percent_of_their_mean_size": 65.9}}}]}